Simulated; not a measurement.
{"material": "Ir(001) on Zr-ended SrZrO₃(101) (orthorhombic perovskite structure)", "family": "metal films on oxides and halides", "design": {"metal": "Ir(001)", "substrate": "SrZrO3(101):Zr"}, "interface": "Ir(001) on Zr-ended SrZrO₃(101) (orthorhombic perovskite structure)", "metal_structure": "fcc", "model": "A clean film on a clean face, at 0 K. It is strained to a common cell with at least six of its atoms to a layer, and never to a smaller one or a multiple of that, even where the two lattices match, so it usually meets the face at many different sites. The work of adhesion is the work to part them, or twice the metal's surface energy if that is less. The contact angle follows from it by the Young–Dupré equation.", "method": "r²SCAN+rVV10 with PAW at 450 eV, in the DFT code. The learned potential PET-MAD searched for the face's reconstruction and the film's placing, and DFT relaxed the lowest that it found, with the ceramic's lower half held and the film's outer layers rigid. There is no dipole correction. Each material's crystal and surface energy, and an insulator's band edges, were calculated once beforehand, and aren't among this design's timed runs.", "check_against_measurements": {"summary": "The work of adhesion was compared with published wetting, mostly read at second hand (Harding 1970, Ogino 1973, Li 1992, Gladkikh 2015, and others). Nearly all is of liquid drops, whose works were divided by 0.78, the median ratio of the liquids' measured tensions to the calculated surface energies. On 46 pairs, changes were 0.73 J/m² off, against 0.84 for predicting none, but changes of substrate alone were no better than predicting none, and Fe, Co and Ni on silica came out about 1 J/m² too low. So the least change is supported only for a change of metal. A single contact angle, fitted to all pairs, does better, at 0.60. Pairs that reacted in the laboratory were left out, though some are allowed here, such as Ti on MgO. The angle was not scored, and the height and the barrier are unchecked. Three pairs that were found later, on Y₂O₃ and BaTiO₃, were missed by 0.4 to 0.6 J/m², and leave those figures nearly as they are. Only 16 of the listed crystals were compared, so the rest are unchecked, as are films of Sb, Bi and compounds.", "properties": {"work of adhesion": {"bar": "missed, with an error in a change of 0.73 J/m² where at most 0.45 was allowed, and 73% of signs right where 80% were needed", "least_change_taken_as_resolved": "0.8 J/m²"}}, "failed": {"a work of adhesion's change between two substrates": "an error in a change of 0.68 J/m², against a bar of 0.45 and 0.60 for predicting no change"}}, "warnings": ["This face's ending names its highest atoms, or an ionic crystal's highest cation, which needn't make up its whole outer plane."], "work_of_adhesion_J_per_m2": 1.94, "work_to_part_J_per_m2": 1.94, "work_to_part_before_sides_relax_J_per_m2": 2.74, "work_to_part_by_PET_MAD_J_per_m2": 1.19, "given_back_as_sides_relax_J_per_m2": {"film": 0.17, "ceramic": 0.63}, "contact_angle_degrees": 117, "metal_surface_energy_J_per_m2": 3.55, "ceramic_surface_energy_mean_of_both_faces_J_per_m2": 1.44, "first_layer_above_highest_ceramic_atom_angstrom": 2.07, "first_layer_to_nearest_ceramic_atom": {"Ir–Sr": {"least_angstrom": 4.33, "mean_angstrom": 4.75, "film_atoms": 9, "film_atoms_near_the_least": 3, "near_means_within_angstrom": 0.35}, "Ir–O": {"least_angstrom": 2.06, "mean_angstrom": 2.69, "film_atoms": 9, "film_atoms_near_the_least": 4, "near_means_within_angstrom": 0.35}, "Ir–Zr": {"least_angstrom": 2.74, "mean_angstrom": 3.04, "film_atoms": 9, "film_atoms_near_the_least": 6, "near_means_within_angstrom": 0.35}}, "in_the_top_angstrom_of_a_cell_of_the_bare_face": "8 O and 4 Zr", "area_angstrom2": 67.2, "film_principal_strains": [0.0085, 0.0066], "angle_as_laid_between_film_shortest_in_plane_bond_and_face_shortest_repeat_degrees": 0.0, "k_mesh": [3, 3, 1], "electron_barrier_with_HSE06_edges_eV": 2.57, "ceramic_HSE06_gap_on_its_mesh_eV": 5.34, "barrier_range_over_the_middle_atoms_eV": 0.71, "barrier_definition": "The bulk's HSE06 conduction edge, lined up on the electrostatic potential at the slab's middle atoms, less the slab's r²SCAN+rVV10 Fermi level. The range is the span of those atoms' line-ups. That span is between single sites of a thin, relaxed slab, and isn't the mean's error. In 173 test designs the innermost atoms alone moved the mean by at most about 0.25 eV.", "bulk_HSE06_and_r2SCAN_edges_seconds_on_16_CPUs": 61, "crystals": ["SrZrO₃ is indexed in Pnma, with a = 5.824 Å, b = 8.187 Å, c = 5.776 Å, as DFT relaxed it. It started from the Crystallography Open Database's entry 1528398, which PET-MAD relaxed first."], "structure_relaxed_by_PET_MAD": {"cell_angstrom": [[0.0, 8.187, 0.0], [-8.203, 0.0, 0.0], [0.0, 0.0, 25.311]], "elements": ["Sr", "Sr", "O", "O", "O", "O", "Sr", "Sr", "O", "O", "O", "O", "Zr", "Zr", "Zr", "Zr", "O", "O", "O", "O", "Sr", "Sr", "O", "O", "O", "O", "Sr", "Sr", "O", "O", "O", "O", "Zr", "Zr", "Zr", "Zr", "O", "O", "O", "O", "Ir", "Ir", "Ir", "Ir", "Ir", "Ir", "Ir", "Ir", "Ir", "Ir", "Ir", "Ir", "Ir", "Ir", "Ir", "Ir", "Ir", "Ir", "Ir", "Ir", "Ir", "Ir", "Ir", "Ir", "Ir", "Ir", "Ir", "Ir", "Ir", "Ir", "Ir", "Ir", "Ir", "Ir", "Ir", "Ir"], "positions_angstrom": [[-2.002, 6.142, 5.512], [-6.499, 6.141, 5.531], [-3.818, 3.743, 5.502], [-3.817, 0.35, 5.502], [-0.202, 4.5, 5.5], [-0.201, 7.784, 5.501], [-5.771, 2.047, 5.718], [-1.976, 2.047, 5.717], [-7.9, 2.047, 7.051], [-6.089, 4.44, 7.231], [-6.089, 7.843, 7.231], [-3.619, 6.141, 7.321], [-8.147, 0.014, 7.489], [-8.147, 4.08, 7.488], [-4.026, 8.182, 7.489], [-4.026, 4.1, 7.489], [-4.418, 2.047, 7.766], [-1.981, 3.769, 7.832], [-1.981, 0.325, 7.832], [-0.16, 6.141, 7.92], [-6.175, 6.132, 9.384], [-2.101, 6.132, 9.527], [-7.759, 3.754, 9.597], [-7.806, 0.439, 9.606], [-4.383, 4.403, 9.626], [-4.351, 7.791, 9.613], [-1.761, 2.05, 9.714], [-5.951, 2.059, 9.78], [-3.836, 1.996, 11.077], [-1.932, 4.204, 11.056], [-1.937, 8.064, 11.061], [-7.947, 6.173, 11.071], [-3.904, 8.209, 11.598], [-8.16, -0.075, 11.606], [-8.134, 4.194, 11.606], [-3.892, 4.008, 11.603], [-0.326, 2.139, 12.015], [-6.051, 3.65, 11.986], [-6.053, 0.206, 11.924], [-3.888, 6.071, 12.037], [-11.541, 8.434, 14.27], [-8.883, 8.318, 14.256], [-14.3, 8.383, 13.982], [-11.579, 5.723, 14.017], [-8.825, 5.655, 14.142], [-14.39, 5.689, 14.17], [-11.556, 11.105, 14.172], [-8.891, 10.987, 13.964], [-14.244, 11.221, 13.984], [-13.018, 9.797, 15.946], [-10.185, 9.788, 16.048], [-7.442, 9.784, 15.917], [-12.976, 7.05, 15.981], [-10.252, 6.979, 16.023], [-7.453, 7.047, 16.008], [-12.936, 4.325, 15.962], [-10.199, 4.294, 15.909], [-7.496, 4.263, 15.965], [-11.584, 8.397, 17.894], [-8.849, 8.397, 17.894], [-14.318, 8.397, 17.894], [-11.584, 5.668, 17.894], [-8.849, 5.668, 17.894], [-14.318, 5.668, 17.894], [-11.584, 11.126, 17.894], [-8.849, 11.126, 17.894], [-14.318, 11.126, 17.894], [-12.951, 9.762, 19.811], [-10.216, 9.762, 19.811], [-7.482, 9.762, 19.811], [-12.951, 7.032, 19.811], [-10.216, 7.032, 19.811], [-7.482, 7.032, 19.811], [-12.951, 4.303, 19.811], [-10.216, 4.303, 19.811], [-7.482, 4.303, 19.811]]}, "structure_relaxed_by_DFT": {"cell_angstrom": [[0.0, 8.187, 0.0], [-8.203, 0.0, 0.0], [0.0, 0.0, 25.311]], "elements": ["Sr", "Sr", "O", "O", "O", "O", "Sr", "Sr", "O", "O", "O", "O", "Zr", "Zr", "Zr", "Zr", "O", "O", "O", "O", "Sr", "Sr", "O", "O", "O", "O", "Sr", "Sr", "O", "O", "O", "O", "Zr", "Zr", "Zr", "Zr", "O", "O", "O", "O", "Ir", "Ir", "Ir", "Ir", "Ir", "Ir", "Ir", "Ir", "Ir", "Ir", "Ir", "Ir", "Ir", "Ir", "Ir", "Ir", "Ir", "Ir", "Ir", "Ir", "Ir", "Ir", "Ir", "Ir", "Ir", "Ir", "Ir", "Ir", "Ir", "Ir", "Ir", "Ir", "Ir", "Ir", "Ir", "Ir"], "positions_angstrom": [[-2.002, 6.142, 5.512], [-6.499, 6.141, 5.531], [-3.818, 3.743, 5.502], [-3.817, 0.35, 5.502], [-0.202, 4.5, 5.5], [-0.201, 7.784, 5.501], [-5.771, 2.047, 5.718], [-1.976, 2.047, 5.717], [-7.9, 2.047, 7.051], [-6.089, 4.44, 7.231], [-6.089, 7.843, 7.231], [-3.619, 6.141, 7.321], [-8.147, 0.014, 7.489], [-8.147, 4.08, 7.488], [-4.026, 8.182, 7.489], [-4.026, 4.1, 7.489], [-4.418, 2.047, 7.766], [-1.981, 3.769, 7.832], [-1.981, 0.325, 7.832], [-0.16, 6.141, 7.92], [-6.185, 6.135, 9.377], [-2.108, 6.132, 9.507], [-7.746, 3.745, 9.595], [-7.801, 0.441, 9.602], [-4.406, 4.41, 9.621], [-4.37, 7.778, 9.609], [-1.756, 2.043, 9.699], [-5.954, 2.048, 9.762], [-3.844, 1.987, 11.053], [-1.938, 4.198, 11.026], [-1.948, 8.057, 11.035], [-7.963, 6.175, 11.066], [-3.91, 8.192, 11.573], [-8.177, -0.06, 11.586], [-8.141, 4.196, 11.571], [-3.892, 3.987, 11.564], [-0.314, 2.139, 11.989], [-6.055, 3.659, 11.988], [-6.061, 0.199, 11.92], [-3.926, 6.052, 12.022], [-11.543, 8.438, 14.244], [-8.875, 8.35, 14.231], [-14.293, 8.4, 13.983], [-11.568, 5.734, 14.008], [-8.833, 5.67, 14.122], [-14.365, 5.7, 14.145], [-11.56, 11.123, 14.155], [-8.864, 11.053, 13.982], [-14.248, 11.21, 13.979], [-13.006, 9.798, 15.907], [-10.179, 9.8, 15.994], [-7.442, 9.784, 15.892], [-12.967, 7.054, 15.936], [-10.247, 6.987, 15.975], [-7.446, 7.052, 15.954], [-12.933, 4.332, 15.92], [-10.194, 4.299, 15.882], [-7.487, 4.272, 15.914], [-11.574, 8.404, 17.855], [-8.839, 8.404, 17.855], [-14.308, 8.404, 17.855], [-11.574, 5.675, 17.855], [-8.839, 5.675, 17.855], [-14.308, 5.675, 17.855], [-11.574, 11.134, 17.855], [-8.839, 11.134, 17.855], [-14.308, 11.134, 17.855], [-12.941, 9.769, 19.772], [-10.206, 9.769, 19.772], [-7.472, 9.769, 19.772], [-12.941, 7.04, 19.772], [-10.206, 7.04, 19.772], [-7.472, 7.04, 19.772], [-12.941, 4.311, 19.772], [-10.206, 4.311, 19.772], [-7.472, 4.311, 19.772]]}, "run_times": ["search of a film's placings with PET-MAD (76 atoms): 100 s on 16 vCPUs (AMD EPYC).", "r²SCAN+rVV10 relaxation of a slab, 5 runs (36 to 76 atoms): 27 to 319 s each on 16 vCPUs (AMD EPYC, Intel Xeon).", "r²SCAN+rVV10 levels of a slab (76 atoms): 61 s on 16 vCPUs (AMD EPYC)."]}